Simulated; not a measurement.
{"material": "Cmcm Zr₃AlN(010) on Pa-3 PdSb₂(110)", "family": "joints between two conductors", "design": {"substrate": "PdSb2", "film": "Zr3AlN", "fit": 1}, "method": "One abrupt interface between two stoichiometric slabs in vacuum, at 0 K, with the film strained to the substrate. Indices are on the axes of each space group's standard setting. Each crystal was relaxed beforehand in r²SCAN+rVV10 in VASP. The learned potential PET-MAD ranked its faces and endings, and with D3 chose the arrangement, and but for magnetic metals and some other magnets set the film's thinning and inner displacements and each slab's far face, which DFT holds as they are. r²SCAN+rVV10 in our DFT code (PAW, 480 eV, dipole correction) relaxed up to 6 Å on each side of the interface, and the same atoms of each slab alone, for up to three pairs of endings. The values are those of the pair with the highest work of separation less the cost of its two cuts, which is the potential's less what the bare slabs gain in DFT.", "check_against_measurements": {"summary": "The works were compared with published values for 30 pairs. The 6 pairs of solid elements, whose values rest on estimated surface energies, were 0.27 J/m² off (root mean square), but the 24 of a metal on a carbide, nitride or boride, mostly measured as liquid drops and then raised by 28% (the median by which the solid metals' calculated surface energies exceed their liquids' measured surface tensions), were 1.3 J/m² too high on average, and their differences hardly beat predicting none (1.15 against 1.26 J/m²). The work functions of 41 faces, nearly all of elements, were 0.31 eV off, and 0.11 eV too low on average. Works between other compounds, and the distance, are unchecked. About a fifth of the library was added after this comparison: most of its magnets, ordered alloys and semimetals, every crystal of over 24 atoms, and those with Pr, Nd or a noble gas.", "properties": {"work of separation": {"bar": "missed, with an error in a change of 1.18 J/m², against a bar of 0.45 and 1.44 for predicting no change", "least_change_taken_as_resolved": "1.45 J/m²"}, "contact potential": {"bar": "missed, with an error in a change of 0.41 eV, against a bar of 0.30 and 0.82 for predicting no change", "least_change_taken_as_resolved": "0.45 eV"}}}, "warnings": ["Nothing tests how far the two crystals would react in time, or whether this interface could be grown. Other faces, endings or oxygen contents can give very different values."], "substrate": {"formula": "PdSb2", "space_group": "Pa-3", "lattice_lengths_A": [6.495, 6.495, 6.495], "face": "(110)", "cells_in_the_ending": 1, "outer_planes_before_relaxing": "Pd₂Sb₂, Sb₂ at 1.1 Å, Pd₂Sb₂ at 2.3 Å", "on_the_relaxed_bare_face": "each element's outermost atom lies at a depth of 0.0 Å for Sb and 0.2 Å for Pd", "bare_work_function_eV": 4.55}, "film": {"formula": "Zr3AlN", "space_group": "Cmcm", "lattice_lengths_A": [3.361, 11.527, 8.983], "face": "(010)", "cells_in_the_ending": 1, "outer_planes_before_relaxing": "Zr₂, Zr at 0.9 Å, N₂ at 1.5 Å, Zr at 2.0 Å", "on_the_relaxed_bare_face": "each element's outermost atom lies at a depth of 0.0 Å for Zr, 1.3 Å for N and 4.3 Å for Al", "note": "The lattice lengths are the unstrained crystal's, and the bare levels the strained film's.", "bare_work_function_eV": 3.99}, "fit": "2 cells of Zr₃AlN(010) on 1 of PdSb₂(110), with [100] along [001], in 59.7 Å² and 76 atoms; the film is strained by +2.2% and −3.4% in the plane and +0.8% along its normal", "values": {"work_of_separation_J_per_m2": 3.59, "shortest_distance_across_A": 2.7, "contact_potential_eV": -0.55}, "standard_errors": {}, "definitions": {"work_of_separation_J_per_m2": "The energy to part the interface into two relaxed slabs, with the film still strained.", "shortest_distance_across_A": "The shortest distance between an atom of the substrate and one of the film.", "contact_potential_eV": "The film's work function less the substrate's, on the bare faces that join."}, "search": ["the learned potential PET-MAD, with D3's dispersion, relaxed 72 placings of 9 pairs of endings, and has a work of separation of 3.85 J/m² for this one", "PdSb₂ ends, before relaxing and in one cell of its face, in Pd₂Sb₂, Sb₂ at 1.1 Å, Pd₂Sb₂ at 2.3 Å", "Zr₃AlN ends, before relaxing and in one cell of its face, in Zr₂, Zr at 0.9 Å, N₂ at 1.5 Å, Zr at 2.0 Å"], "other_endings": ["in the same DFT with Zr₃AlN ending in Al, Zr₂ at 1.5 Å, Zr at 2.4 Å, N₂ at 2.9 Å (the cut goes through a plane of Al₂, and leaves it partly filled, with Al), which ranks 0.43 J/m² behind: contact potential +0.25 eV and work of separation 3.12 J/m², with a bare work function of 4.79 eV for Zr₃AlN and Al–Pd nearest across (its joined cell's furthest atom, of Al, moved 2.76 Å; less sure, for a rearranged joined cell and the start of a reaction or of mixing)", "in the same DFT with PdSb₂ ending in Sb₂, Pd₂Sb₂ at 1.2 Å, Sb₂ at 2.3 Å, which ranks 0.52 J/m² behind: contact potential −0.69 eV and work of separation 3.07 J/m², with a bare work function of 4.68 eV for PdSb₂ and Zr–Pd nearest across (its joined cell's furthest atom, of Pd, moved 1.34 Å; less sure, for a rearranged joined cell)"], "bonding": "shortest distance across 2.70 Å (Zr–Pd, the film's atom first); contacts within 1.17 times their covalent radii and 0.7 Å of both atoms' shortest: Zr–Pd 15.1 per nm² at 2.70–3.40 Å, Zr–Sb 20.1 per nm² at 2.75–3.31 Å", "structure": {"cell_A": [[6.495, 0.0, 0.0], [0.0, 9.185, 0.0], [0.0, 0.0, 38.4]], "symbols": "Sb Sb Pd Pd Sb Sb Sb Sb Pd Pd Sb Sb Sb Sb Pd Pd Sb Sb Sb Sb Pd Pd Sb Sb Sb Sb Pd Pd Sb Sb Sb Sb Pd Pd Sb Sb Al Al Zr Zr Zr N N Zr Zr Zr Al Al Zr Zr Zr N N Zr Zr Zr Al Al Zr Zr Zr N N Zr Zr Zr Al Al Zr Zr Zr N N Zr Zr Zr", "substrate_atoms": 36, "positions_from_the_learned_potential_A": [[5.56, 7.73, 7.02], [2.94, 0.08, 7.18], [3.31, 2.29, 8.51], [3.33, 7.04, 8.47], [5.73, 1.18, 8.39], [1.05, 3.63, 8.29], [4.11, 4.69, 9.38], [0.78, 6.94, 9.3], [6.47, 0.02, 10.7], [0.04, 4.62, 10.6], [2.37, 1.17, 10.67], [4.07, 8.08, 10.75], [5.67, 2.36, 11.78], [2.48, 4.61, 11.73], [3.25, 6.89, 12.95], [3.25, 2.3, 12.95], [5.67, 5.73, 12.95], [0.82, 8.05, 12.95], [4.07, 0.0, 14.09], [0.82, 2.3, 14.11], [6.48, 4.57, 15.26], [6.47, 0.01, 15.27], [2.4, 5.66, 15.16], [4.08, 3.39, 15.32], [5.64, 6.85, 16.3], [2.39, 0.1, 16.36], [3.28, 2.32, 17.63], [3.19, 6.9, 17.29], [5.73, 1.26, 17.59], [0.93, 3.52, 17.59], [4.37, 4.52, 19.53], [0.88, 6.92, 18.61], [6.38, 9.17, 19.87], [0.68, 4.61, 19.99], [2.33, 0.83, 19.75], [4.19, 7.97, 19.37], [5.88, 0.07, 31.38], [4.25, 4.67, 31.28], [4.26, 7.3, 30.04], [4.26, 2.03, 30.04], [5.88, 4.66, 28.96], [5.88, 6.96, 28.55], [5.88, 2.36, 28.55], [5.88, 0.07, 28.09], [4.26, 6.63, 27.07], [4.26, 2.71, 27.07], [4.26, 0.08, 25.69], [5.91, 4.66, 25.7], [5.88, 7.32, 24.26], [5.88, 2.01, 24.24], [4.29, 4.66, 23.38], [4.23, 6.91, 22.77], [4.28, 2.4, 22.74], [1.05, 0.08, 22.45], [5.88, 6.59, 21.35], [5.91, 2.55, 21.2], [2.64, 0.07, 31.38], [1.0, 4.67, 31.28], [1.01, 7.3, 30.04], [1.01, 2.03, 30.04], [2.63, 4.66, 28.96], [2.63, 6.96, 28.55], [2.63, 2.36, 28.55], [2.63, 0.07, 28.09], [1.01, 6.63, 27.07], [1.01, 2.71, 27.07], [1.01, 0.08, 25.68], [2.61, 4.67, 25.69], [2.64, 7.32, 24.24], [2.64, 2.02, 24.25], [0.98, 4.67, 23.3], [1.03, 6.94, 22.75], [1.01, 2.41, 22.76], [4.23, 0.06, 22.25], [2.62, 6.41, 21.28], [2.68, 3.02, 21.37]], "relaxed_positions_A": [[5.56, 7.73, 7.02], [2.94, 0.08, 7.18], [3.31, 2.29, 8.51], [3.33, 7.04, 8.47], [5.73, 1.18, 8.39], [1.05, 3.63, 8.29], [4.11, 4.69, 9.38], [0.78, 6.94, 9.3], [6.47, 0.02, 10.7], [0.04, 4.62, 10.6], [2.37, 1.17, 10.67], [4.07, 8.08, 10.75], [5.67, 2.36, 11.78], [2.48, 4.61, 11.73], [3.25, 6.89, 12.95], [3.25, 2.3, 12.95], [5.67, 5.73, 12.95], [0.82, 8.05, 12.95], [4.07, 0.0, 14.09], [0.82, 2.3, 14.11], [6.5, 4.58, 15.27], [6.48, -0.0, 15.26], [2.42, 5.69, 15.19], [4.08, 3.41, 15.32], [5.71, 6.86, 16.38], [2.39, 0.03, 16.36], [3.28, 2.3, 17.58], [3.26, 6.88, 17.36], [5.71, 1.21, 17.58], [0.91, 3.47, 17.58], [4.33, 4.52, 19.53], [0.94, 6.94, 18.71], [6.41, 9.16, 19.95], [0.73, 4.59, 20.01], [2.34, 0.9, 19.75], [4.17, 8.02, 19.47], [5.89, 0.05, 31.48], [4.26, 4.64, 31.37], [4.26, 7.27, 30.14], [4.27, 2.01, 30.14], [5.89, 4.64, 29.05], [5.89, 6.94, 28.64], [5.89, 2.34, 28.65], [5.89, 0.05, 28.19], [4.26, 6.6, 27.16], [4.26, 2.69, 27.16], [4.26, 0.05, 25.79], [5.9, 4.64, 25.77], [5.89, 7.29, 24.35], [5.88, 1.99, 24.33], [4.29, 4.64, 23.45], [4.25, 6.89, 22.87], [4.28, 2.37, 22.82], [1.05, 0.07, 22.45], [5.89, 6.54, 21.42], [5.9, 2.63, 21.32], [2.64, 0.05, 31.48], [1.01, 4.64, 31.37], [1.02, 7.27, 30.14], [1.02, 2.01, 30.14], [2.64, 4.64, 29.05], [2.64, 6.94, 28.64], [2.64, 2.34, 28.65], [2.64, 0.05, 28.19], [1.02, 6.6, 27.16], [1.02, 2.69, 27.16], [1.02, 0.05, 25.79], [2.63, 4.64, 25.76], [2.65, 7.31, 24.32], [2.65, 1.97, 24.34], [0.98, 4.64, 23.39], [1.03, 6.93, 22.84], [1.01, 2.37, 22.84], [4.24, 0.05, 22.33], [2.63, 6.4, 21.4], [2.65, 3.04, 21.47]], "largest_force_eV_per_A": 0.039}, "run_times": ["structure search with the learned potential PET-MAD and D3 (76 atoms): 278 s on 16 vCPUs (AMD EPYC).", "r²SCAN+rVV10 relaxation of a slab in our DFT code, 7 runs (36 to 76 atoms): 50 to 341 s each on 16 vCPUs (AMD EPYC, Intel Xeon).", "r²SCAN+rVV10 single point of a slab in our DFT code, 7 runs (36 to 76 atoms): 33 to 309 s each on 16 vCPUs (Intel Xeon)."]}